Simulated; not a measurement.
{"material": "amorphous Mg₀.₆P₀.₄O₁.₆ on GaN", "family": "amorphous insulators on GaN and silicon carbide", "design": {"channel": "GaN", "host": "Mg", "guest": "P", "share": 0.4, "nitrogen": 0}, "what": "one cell of amorphous Mg₀.₆P₀.₄O₁.₆", "formula": "Mg27O72P18", "method": "Quenched from the melt with the learned potential PET-MAD, which also gave the vibrations, and relaxed with its cell in r²SCAN (our DFT code). The gap with vibrations is from one snapshot, so its difference from the gap at rest is noisy. A gap is at Γ. It passes over one filled level for every 20 anions, and up to as many empty ones that are spread over fewer than ten atoms. The optical permittivity is from r²SCAN in VASP.", "check_against_measurements": {"summary": "Barriers for holes were compared with 18 photoemission values from three groups, mostly of simple oxides on GaN. A change of insulator within one group's values was 0.63 eV off, against 1.03 eV for predicting no change, but among the metal oxides alone it was hardly better than predicting no change. Barriers for electrons failed the same check (1.6 eV off, no better than no change), and oxynitrides, the interface's own dipole and the other properties are unchecked.", "properties": {"barrier for holes": {"bar": "missed, with an error in a change of 0.63 eV, where 0.5 was allowed and predicting no change gives 1.03", "least_change_taken_as_resolved": "0.65 eV"}}, "failed": {"barrier for electrons": "an error in a change of 1.63 eV, against a bar of 0.50 and 1.60 for predicting no change"}}, "known_limit": "Against 12 measured cases on GaN and SiC, ten of this method's conduction edges were within about 0.8 eV, as often high as low. MgO's was about 3 eV too low, and that of an oxide of Al and Ti 1.5 eV too high. So a change in the barrier for electrons between insulators was no better than predicting none.", "caveats": ["By our own rule, a cell is partly crystallised if its cations' strongest Bragg peak is over half a perfect crystal's. Glassy ones have 0.15 to 0.4 of it, and some lie between.", "The hybrid's gaps of these glasses can miss those of real films by about 2 eV either way. Silica's is 9.9 eV against a measured 8.9 (Afanas'ev and Stesmans, 2000), and MgO's barriers on GaN are 2.3 eV for holes and 0.1 for electrons, against a measured 1.2 and 2.8 (Supardan and colleagues, 2019)."], "quench_ps": 15.0, "partly_crystallised": false, "density_g_cm3": 2.586, "optical_permittivity_zz": 2.295, "gap_ev": {"r2scan": 5.046, "hse06": 6.167, "dielectric_dependent_pbe0": 8.818, "dielectric_dependent_pbe0_with_vibrations": 8.33}, "cations": {"Mg": {"anions_around": 4.778, "median_bond_angstrom": 2.035}, "P": {"anions_around": 4.0, "median_bond_angstrom": 1.539}}, "largest_force_left_ev_angstrom": 0.044, "structure_from_learned_potential": {"lattice_angstrom": [[11.514, 0.0, 0.0], [0.0, 11.514, 0.0], [0.0, 0.0, 11.514]], "sites_fractional": [["O", 0.3958, 0.3676, 0.5296], ["Mg", 0.1794, 0.968, 0.3601], ["O", 0.4191, 0.4378, 0.7673], ["O", 0.7602, 0.4282, 0.9703], ["Mg", 0.202, 0.197, 0.2471], ["O", 0.0639, 0.6815, 0.6745], ["Mg", 0.9636, 0.9987, 0.8756], ["O", 0.0192, 0.6351, 0.8871], ["O", 0.7439, 0.1367, 0.3309], ["Mg", 0.326, 0.0192, 0.5716], ["O", 0.0967, 0.4704, 0.1576], ["O", 0.4571, 0.7334, 0.5172], ["O", 0.5449, 0.5687, 0.4148], ["O", 0.0725, 0.8886, 0.2385], ["O", 0.7235, 0.9527, 0.2123], ["O", 0.6665, 0.7244, 0.2434], ["O", 0.17, 0.2387, 0.8839], ["O", 0.8457, 0.3473, 0.4327], ["Mg", 0.4178, 0.5227, 0.9959], ["Mg", 0.8621, 0.5847, 0.9321], ["O", 0.6315, 0.9562, 0.4011], ["O", 0.9424, 0.0627, 0.5053], ["O", 0.6731, 0.7314, 0.5106], ["O", 0.7489, 0.0316, 0.5993], ["O", 0.073, 0.2221, 0.5908], ["Mg", 0.5477, 0.2018, 0.1245], ["P", 0.3553, 0.3729, 0.2037], ["O", 0.0164, 0.8447, 0.8063], ["Mg", 0.4044, 0.0045, 0.2805], ["Mg", 0.7387, 0.8189, 0.3617], ["O", 0.3555, 0.6981, 0.2761], ["P", 0.8735, 0.0013, 0.6126], ["O", 0.1458, 0.0149, 0.5614], ["Mg", 0.296, 0.7438, 0.4343], ["P", 0.3014, 0.4928, 0.7686], ["O", 0.5446, 0.4092, 0.009], ["O", 0.2533, 0.0392, 0.2227], ["Mg", 0.0748, 0.8479, 0.5986], ["O", 0.4524, 0.6638, 0.0911], ["P", 0.2985, 0.7478, 0.7421], ["O", 0.7562, 0.1857, 0.8716], ["O", 0.2668, 0.5131, 0.8945], ["O", 0.3991, 0.152, 0.4574], ["P", 0.0324, 0.7875, 0.3182], ["O", 0.0683, 0.6707, 0.2746], ["P", 0.6663, 0.0376, 0.297], ["O", 0.9035, 0.7954, 0.344], ["Mg", 0.5468, 0.5998, 0.2406], ["O", 0.5697, 0.5813, 0.6293], ["Mg", 0.1682, 0.3994, 0.0058], ["Mg", 0.6173, 0.8428, 0.1332], ["O", 0.2425, 0.5782, 0.4517], ["O", 0.4541, 0.8656, 0.1792], ["O", 0.1323, 0.2248, 0.0907], ["O", 0.109, 0.8148, 0.4322], ["P", 0.7249, 0.8369, 0.9013], ["Mg", 0.7976, 0.6201, 0.2188], ["O", 0.9066, 0.5682, 0.1016], ["O", 0.8945, 0.8684, 0.5958], ["O", 0.9089, 0.3653, 0.1882], ["O", 0.6713, 0.5225, 0.1456], ["O", 0.8381, 0.5545, 0.3657], ["Mg", 0.6036, 0.0917, 0.6477], ["P", 0.8907, 0.4686, 0.448], ["O", 0.5319, 0.2383, 0.6156], ["O", 0.7092, 0.3976, 0.6915], ["O", 0.781, 0.9694, 0.916], ["P", 0.8172, 0.469, 0.7017], ["O", 0.4815, 0.972, 0.6327], ["O", 0.3414, 0.9205, 0.4222], ["Mg", 0.5296, 0.8929, 0.7769], ["Mg", 0.8742, 0.3068, 0.9007], ["Mg", 0.7954, 0.2869, 0.2801], ["O", 0.2549, 0.3652, 0.2941], ["O", 0.9343, 0.0462, 0.719], ["O", 0.3136, 0.4292, 0.0909], ["O", 0.993, 0.4075, 0.987], ["O", 0.2697, 0.792, 0.091], ["O", 0.4491, 0.4496, 0.2579], ["Mg", 0.182, 0.9346, 0.1113], ["P", 0.5627, 0.6504, 0.5187], ["Mg", 0.1794, 0.2612, 0.7142], ["P", 0.1031, 0.165, 0.9757], ["O", 0.2006, 0.7415, 0.8372], ["O", 0.4081, 0.7807, 0.8009], ["O", 0.1084, 0.1341, 0.3883], ["P", 0.6853, 0.0844, 0.9081], ["O", 0.8018, 0.5899, 0.7608], ["O", 0.6223, 0.0916, 0.0211], ["O", 0.0251, 0.4782, 0.453], ["O", 0.9145, 0.4017, 0.7584], ["O", 0.9732, 0.1653, 0.9426], ["O", 0.6074, 0.845, 0.9606], ["O", 0.2042, 0.4328, 0.6993], ["Mg", 0.1372, 0.5234, 0.3187], ["Mg", 0.5029, 0.8923, 0.4891], ["Mg", 0.5473, 0.4125, 0.6557], ["P", 0.0645, 0.7217, 0.8044], ["O", 0.1281, 0.0316, 0.9748], ["O", 0.855, 0.5184, 0.5754], ["O", 0.6992, 0.8218, 0.7708], ["O", 0.3195, 0.1923, 0.6478], ["O", 0.5499, 0.0851, 0.2489], ["O", 0.2559, 0.8195, 0.6403], ["O", 0.3067, 0.6156, 0.6993], ["Mg", 0.7816, 0.7285, 0.65], ["Mg", 0.3812, 0.4878, 0.415], ["O", 0.3923, 0.2483, 0.1782], ["O", 0.602, 0.0459, 0.8124], ["Mg", 0.1319, 0.5431, 0.5755], ["P", 0.9727, 0.4521, 0.1136], ["P", 0.4098, 0.2379, 0.5571], ["P", 0.3766, 0.7559, 0.1574], ["P", 0.6656, 0.4173, 0.0641], ["P", 0.0694, 0.1177, 0.5141], ["O", 0.6801, 0.3073, 0.1421], ["O", 0.8083, 0.7532, 0.9544]]}, "structure_after_r2scan": {"lattice_angstrom": [[11.658, -0.155, -0.0], [-0.155, 11.339, 0.033], [-0.0, 0.033, 11.495]], "sites_fractional": [["O", 0.3929, 0.368, 0.5419], ["Mg", 0.1758, 0.9642, 0.3588], ["O", 0.4172, 0.4569, 0.7848], ["O", 0.763, 0.4293, 0.9717], ["Mg", 0.2019, 0.1916, 0.2421], ["O", 0.0666, 0.6813, 0.6721], ["Mg", 0.9603, 0.997, 0.8736], ["O", 0.0152, 0.6372, 0.8861], ["O", 0.736, 0.1454, 0.3372], ["Mg", 0.3214, 0.0116, 0.5792], ["O", 0.1001, 0.4722, 0.157], ["O", 0.4652, 0.7364, 0.51], ["O", 0.5451, 0.5628, 0.4174], ["O", 0.0651, 0.8859, 0.2323], ["O", 0.725, 0.9583, 0.2184], ["O", 0.6647, 0.7261, 0.2452], ["O", 0.1673, 0.2386, 0.8818], ["O", 0.8605, 0.3333, 0.4429], ["Mg", 0.4242, 0.5119, 0.9818], ["Mg", 0.861, 0.5847, 0.9347], ["O", 0.633, 0.9561, 0.406], ["O", 0.9424, 0.0706, 0.5023], ["O", 0.6793, 0.7259, 0.5086], ["O", 0.751, 0.0452, 0.6009], ["O", 0.0813, 0.2302, 0.5807], ["Mg", 0.5508, 0.2027, 0.1254], ["P", 0.359, 0.3673, 0.1994], ["O", 0.0117, 0.8463, 0.7957], ["Mg", 0.4, 0.9962, 0.2691], ["Mg", 0.7398, 0.8216, 0.3627], ["O", 0.3688, 0.6876, 0.2684], ["P", 0.8724, 0.0103, 0.6106], ["O", 0.1423, 0.0173, 0.5571], ["Mg", 0.3122, 0.7359, 0.4234], ["P", 0.2968, 0.5029, 0.774], ["O", 0.5498, 0.4002, 0.0096], ["O", 0.2504, 0.0318, 0.2187], ["Mg", 0.0659, 0.8524, 0.5984], ["O", 0.4509, 0.6583, 0.0773], ["P", 0.2936, 0.7607, 0.7491], ["O", 0.7571, 0.1892, 0.8747], ["O", 0.2554, 0.5203, 0.8972], ["O", 0.3985, 0.1509, 0.4688], ["P", 0.0271, 0.7824, 0.3129], ["O", 0.0777, 0.6689, 0.2769], ["P", 0.664, 0.0408, 0.3018], ["O", 0.896, 0.7735, 0.3225], ["Mg", 0.5471, 0.5979, 0.2395], ["O", 0.5645, 0.5866, 0.6333], ["Mg", 0.1681, 0.4021, 0.0078], ["Mg", 0.6193, 0.847, 0.1351], ["O", 0.2494, 0.5743, 0.4494], ["O", 0.4545, 0.8628, 0.1673], ["O", 0.133, 0.2234, 0.0887], ["O", 0.0871, 0.8207, 0.4315], ["P", 0.7244, 0.8354, 0.9014], ["Mg", 0.8024, 0.6272, 0.2243], ["O", 0.9101, 0.5691, 0.1062], ["O", 0.8866, 0.8749, 0.5907], ["O", 0.9157, 0.3601, 0.1886], ["O", 0.6727, 0.5292, 0.1407], ["O", 0.8351, 0.5332, 0.3606], ["Mg", 0.605, 0.0963, 0.6505], ["P", 0.8955, 0.4611, 0.4506], ["O", 0.5262, 0.2412, 0.6307], ["O", 0.7051, 0.3999, 0.6894], ["O", 0.78, 0.9706, 0.9162], ["P", 0.8157, 0.4689, 0.7006], ["O", 0.4821, 0.973, 0.6347], ["O", 0.3384, 0.9157, 0.418], ["Mg", 0.5307, 0.8922, 0.7779], ["Mg", 0.877, 0.3073, 0.9045], ["Mg", 0.7979, 0.2944, 0.2863], ["O", 0.259, 0.3613, 0.29], ["O", 0.9368, 0.0514, 0.7168], ["O", 0.3194, 0.4221, 0.085], ["O", 0.9943, 0.4101, 0.9877], ["O", 0.2677, 0.7826, 0.0925], ["O", 0.4531, 0.4437, 0.2555], ["Mg", 0.1781, 0.9253, 0.1069], ["P", 0.5653, 0.6496, 0.5178], ["Mg", 0.1784, 0.2617, 0.7134], ["P", 0.1015, 0.1627, 0.9744], ["O", 0.1933, 0.7507, 0.8397], ["O", 0.4001, 0.7929, 0.8129], ["O", 0.1084, 0.1337, 0.3811], ["P", 0.6865, 0.085, 0.9109], ["O", 0.804, 0.5917, 0.7589], ["O", 0.6256, 0.0891, 0.0253], ["O", 0.0274, 0.4836, 0.4535], ["O", 0.909, 0.4, 0.7585], ["O", 0.9728, 0.1627, 0.9437], ["O", 0.6099, 0.8397, 0.9629], ["O", 0.2096, 0.4356, 0.6982], ["Mg", 0.1423, 0.5196, 0.318], ["Mg", 0.4985, 0.9014, 0.4879], ["Mg", 0.5428, 0.4175, 0.6678], ["P", 0.0612, 0.7234, 0.801], ["O", 0.1249, 0.0278, 0.9723], ["O", 0.8573, 0.5165, 0.574], ["O", 0.6971, 0.8216, 0.771], ["O", 0.3167, 0.1872, 0.659], ["O", 0.5478, 0.0807, 0.2512], ["O", 0.256, 0.8355, 0.6471], ["O", 0.3021, 0.6275, 0.7035], ["Mg", 0.7797, 0.7315, 0.6507], ["Mg", 0.3826, 0.4774, 0.414], ["O", 0.3934, 0.2405, 0.1769], ["O", 0.6031, 0.0464, 0.8155], ["Mg", 0.1368, 0.5458, 0.5737], ["P", 0.976, 0.453, 0.1152], ["P", 0.407, 0.2363, 0.5698], ["P", 0.3793, 0.7477, 0.1473], ["P", 0.6689, 0.4185, 0.0655], ["P", 0.071, 0.122, 0.5079], ["O", 0.6838, 0.3106, 0.1484], ["O", 0.8096, 0.7542, 0.9526]]}, "run_times": ["r²SCAN and HSE06 on the channel's crystal in our DFT code (4 atoms): 11 s on 16 vCPUs (Intel Xeon).", "melt, quench and vibrations of the glass with PET-MAD, 6 runs (117 atoms): 2,552 to 2,746 s each on 4 vCPUs (AMD EPYC).", "r²SCAN relaxation of the glass in our DFT code, 6 runs (117 atoms): 123 to 1,277 s each on 16 vCPUs (AMD EPYC, Intel Xeon).", "levels of the glass in our DFT code, once with HSE06 and twice with dielectric-dependent PBE0, 6 runs (117 atoms): 252 to 378 s each on 16 vCPUs (AMD EPYC, Intel Xeon).", "melt and quench of the insulator on the channel with PET-MAD, 10 runs (307 atoms): 865 to 2,162 s each on 16 vCPUs (AMD EPYC, Intel Xeon).", "r²SCAN relaxation of the stack in our DFT code, 10 runs (397 atoms): 474 to 1,137 s each on 16 vCPUs (Intel Xeon)."]}